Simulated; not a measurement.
{"formula": "LaAuZn3", "space_group": "Cmcm", "property": "surface energy and work function", "of": {"face": "(1 1 0)", "termination": "Zn, with 2 Zn at 0.36 Å beneath it as cut"}, "method": {"name": "r²SCAN on a slab", "program": "dft", "known_error": "In our r²SCAN tests, work functions were 0.2 eV too low on average and up to 0.7 (37 faces of 16 crystals), and five elements' mean surface energies within 21% of measurement; compounds' are untested."}, "notes": ["The surface stress is rough: in our test on one face of a metal, it went from 0.8 to 1.9 N/m with the mesh and the thickness.", "The cut breaks 16.4 La–Zn (3.30 to 3.47 Å), 16.4 Zn–Zn (2.53 to 2.70 Å) and 5.5 La–Au (3.58 Å) bonds per nm², for the two new faces together.", "The slab is bare and stoichiometric. A learned potential (PET-OMat) chose its cut and starting positions, from which r²SCAN relaxed it. A reconstruction may have been missed, and no other thickness was tried.", "The values leave out spin–orbit coupling."], "values": {"surface_energy_J_per_m2": 1.01, "work_function_eV": 3.81, "tensile_surface_stress_averaged_over_directions_N_per_m": 0.9, "outer_atoms_move_out_from_slab_middle_A": {"Zn": -0.16}}, "structure": {"cell": {"a": 6.354, "b": 10.518, "c": 5.97}, "sites": [["La", "4c", 0, 0.2682, 0.25], ["Au", "4c", 0, 0.6113, 0.25], ["Zn", "4c", 0, 0.8543, 0.25], ["Zn", "8e", 0.2125, 0, 0]], "relaxed_in": "r²SCAN", "starting_structure": "a calculated one from the Alexandria database", "slab": {"atoms": 30, "thickness_A": 16.3, "surface_cell": {"a": 5.97, "b": 6.14, "gamma": 90.0}}}, "ground_state": {"method": "r²SCAN", "program": "dft", "energy_above_hull_meV_per_atom": 11, "magnetic_order": "none"}, "notes_on_the_results": {"notes": ["Another cut of this face gives 0.96 J/m²."]}, "run_times": {"this_property": ["The learned potential PET-OMat, first guess at the structure, which DFT may not use (10 atoms): 7 s on 4 vCPUs (Intel Xeon).", "The learned potential PET-OMat, screening and relaxations of candidate slabs, 3 runs (at most 112 atoms): from 64 s (1 face) to 3.9 min (13 faces) on 16 vCPUs (AMD EPYC), summing to 6.1 min.", "r²SCAN relaxation in a fixed cell, 5 runs (cell with vacuum): from 39 s (30 atoms, 42 k-points, 4 steps) to 3.0 min (60 atoms, 24 k-points, 6 steps) on 16 vCPUs, summing to 7.1 min.", "r²SCAN single point, 9 runs: from 7 s (10 atoms, 891 k-points) to 3.4 min (60 atoms, 54 k-points, cell with vacuum) on 16 vCPUs, summing to 11 min.", "Together these used 6.4 vCPU-hours.", "These runs were for 5 cuts of its faces together."]}}